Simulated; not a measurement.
{"formula": "Ta4NbRu", "space_group": "P4/mmm", "property": "plasma frequency and Fermi velocity", "method": {"name": "r²SCAN", "program": "The DFT code and BoltzTraP2 26.3.1", "known_error": "In our tests on 28 metals, its plasma frequencies missed the measured ones by 13% in the median and were mostly too high, most of all in the magnets Fe and FeSn, at 1.7 and 2.6 times the measured."}, "notes": ["BoltzTraP2 interpolated the bands from 198 irreducible k-points. The sums over the Fermi surface are at 300 K, without spin–orbit coupling. The plasma frequency is Drude's, unscreened. All electrons are taken to have one mean free path λ, which isn't calculated. Correlations that make electrons heavier are left out."], "structure": {"cell": {"a": 3.22, "c": 9.928}, "sites": [["Ta", "2g", 0, 0, 0.3415], ["Ta", "2h", 0.5, 0.5, 0.1687], ["Nb", "1a", 0, 0, 0], ["Ru", "1d", 0.5, 0.5, 0.5]], "relaxed_in": "r²SCAN", "starting_structure": "a calculated one from the Alexandria database"}, "values": {"plasma_frequency_eV": 5.99, "rms_fermi_velocity_1e5_m_per_s": 5.84, "resistivity_times_mean_free_path_1e-16_ohm_m2": 8.61, "lowest_plasma_frequency_eV": 3.98, "highest_plasma_frequency_eV": 6.77, "resistivity_times_mean_free_path_along_best_axis_1e-16_ohm_m2": 6.58, "resistivity_times_mean_free_path_along_worst_axis_1e-16_ohm_m2": 22.4}, "ground_state": {"method": "r²SCAN", "program": "dft", "energy_above_hull_meV_per_atom": 26, "magnetic_order": "none"}, "notes_on_the_results": {"notes": ["The plasma frequency is 6.77 eV in the ab plane and 3.98 along c, with a root mean square of 5.99. On their own k-mesh, these sums have 0.69 states per eV and atom at the Fermi level.", "The resistivity times λ is 6.58 × 10⁻¹⁶ Ω m² in the ab plane and 22.4 along c, with a harmonic mean of 8.61.", "The remaining notes are on the crystal's structure and ground state.", "The crystal lies 26 meV per atom above another structure of this formula, one built by analogy with a form of Ta₄NbRh, in space group Cmmm."]}, "run_times": {"this_property": ["r²SCAN single point with band energies, 3 runs (6 atoms, 432 k-points): from 9 s (bands at 84 k-points) to 24 s (bands at 320 k-points) on 4 vCPUs (Intel Xeon), summing to 46 s.", "BoltzTraP2, band interpolation and Boltzmann transport, 2 runs (6 atoms, 7 bands): 9 s (84 irreducible k-points) and 9 s (198 irreducible k-points) on 4 vCPUs (AMD EPYC).", "Together these used 4.3 vCPU-minutes."]}}